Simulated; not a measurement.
{"series": "surface segregation, as the face changes (dopant: C; its sublattice: anion sites; crystal: GaAs; cover: none)", "what_changes": "the face", "about": "These values are gathered from the members' own records, and the series may have further members that aren't given here. A pair of members is compared in the methods that have both. The methods disagree on it if two put it in opposite orders, each by more than any stated margin, and it's otherwise too close to tell if one is within that margin. Signs are counted likewise. A percentage is null where the mean size is within the margin. Agreement between methods doesn't show that they're right.", "quantities": [{"quantity": "the segregation energy from a deep layer to the lowest site in the outermost layer of the atoms that it replaces, with any cover left in place, in eV", "methods_and_checks": ["Plane-wave PAW DFT on slabs in the DFT code, with no zero-point terms. The structures were relaxed with r²SCAN+rVV10, and any other method is a single point on those. This sort of step missed our check against measurements. Against 6 measured segregation enthalpies on Si(001) and Ge(001), r²SCAN+rVV10 was off by 0.29 eV on average (53% of their mean size), and too low in 4. On the same structures the error was 0.30 eV (53%) in HSE06-D3(BJ), 0.26 eV (47%) in rev-vdW-DF2, 0.28 eV (51%) in RPBE. Of 9 differences over 0.3 eV between those cases, r²SCAN+rVV10 had the right sign in 8, and was off by 0.39 eV (72%) on average. The references are all one laboratory's, from growth that may not have reached equilibrium, and no compound was checked. RPBE has no dispersion term, so can put a state that dispersion binds, as it does a large adsorbed molecule, far too high. The methods' agreement is therefore also counted without it. "], "members": [{"member": "(001)-c(4×4)α", "note": "Its own record lists a doubt. The program warned of one of its states in HSE06-D3(BJ).", "r²SCAN+rVV10": 0.28, "HSE06-D3(BJ)": 0.0, "rev-vdW-DF2": 0.6, "RPBE": 0.52}, {"member": "(001)-c(4×4)β", "note": "Its own record lists a doubt. The program warned of one of its states in HSE06-D3(BJ).", "r²SCAN+rVV10": 0.19, "HSE06-D3(BJ)": -0.11, "rev-vdW-DF2": 0.44, "RPBE": 0.36}, {"member": "(001)-β2(2×4)", "note": "Its own record lists a doubt. The program warned of one of its states in HSE06-D3(BJ).", "r²SCAN+rVV10": 0.32, "HSE06-D3(BJ)": 0.06, "rev-vdW-DF2": 0.6, "RPBE": 0.55}, {"member": "(110)", "note": "The program warned of one of its states in HSE06-D3(BJ).", "r²SCAN+rVV10": 0.14, "HSE06-D3(BJ)": -0.13, "rev-vdW-DF2": 0.53, "RPBE": 0.45}, {"member": "(111)A-2×2", "note": "Its own record lists a doubt. The program warned of one of its states in HSE06-D3(BJ).", "r²SCAN+rVV10": 0.05, "HSE06-D3(BJ)": -0.04, "rev-vdW-DF2": 0.07, "RPBE": -0.03}, {"member": "(111)B-2×2", "r²SCAN+rVV10": 0.26, "HSE06-D3(BJ)": -0.11, "rev-vdW-DF2": 0.72, "RPBE": 0.74}], "agreement": {"margin": 0.03, "all methods but RPBE": {"on_each_member's_sign": {"agree": 1, "disagree": 4, "too_close_to_tell": 1}, "on_each_pair's_order": {"agree": 6, "disagree": 6, "too_close_to_tell": 3}}, "all methods": {"on_each_member's_sign": {"agree": 1, "disagree": 4, "too_close_to_tell": 1}, "on_each_pair's_order": {"agree": 6, "disagree": 6, "too_close_to_tell": 3}}, "HSE06-D3(BJ) against r²SCAN+rVV10": {"on_each_member's_sign": {"agree": 1, "disagree": 4, "too_close_to_tell": 1}, "on_each_pair's_order": {"agree": 8, "disagree": 3, "too_close_to_tell": 4}, "mean_difference": -0.262, "mean_absolute_difference_as_percent_of_the_mean_size": 126.6, "mean_absolute_difference_in_changes_between_members_as_percent_of_their_mean_size": 83.2}, "rev-vdW-DF2 against r²SCAN+rVV10": {"on_each_member's_sign": {"agree": 6, "disagree": 0}, "on_each_pair's_order": {"agree": 11, "disagree": 2, "too_close_to_tell": 2}, "mean_difference": 0.287, "mean_absolute_difference_as_percent_of_the_mean_size": 138.7, "mean_absolute_difference_in_changes_between_members_as_percent_of_their_mean_size": 144.6}, "RPBE against r²SCAN+rVV10": {"on_each_member's_sign": {"agree": 5, "disagree": 0, "too_close_to_tell": 1}, "on_each_pair's_order": {"agree": 11, "disagree": 2, "too_close_to_tell": 2}, "mean_difference": 0.225, "mean_absolute_difference_as_percent_of_the_mean_size": 121.8, "mean_absolute_difference_in_changes_between_members_as_percent_of_their_mean_size": 175.5}}}, {"quantity": "the segregation energy from a deep layer to the lowest site in the second outermost layer of the atoms that it replaces, with any cover left in place, in eV", "methods_and_checks": ["Plane-wave PAW DFT on slabs in the DFT code, with no zero-point terms. The structures were relaxed with r²SCAN+rVV10, and any other method is a single point on those. This sort of step missed our check against measurements. Against 6 measured segregation enthalpies on Si(001) and Ge(001), r²SCAN+rVV10 was off by 0.29 eV on average (53% of their mean size), and too low in 4. On the same structures the error was 0.30 eV (53%) in HSE06-D3(BJ), 0.26 eV (47%) in rev-vdW-DF2, 0.28 eV (51%) in RPBE. Of 9 differences over 0.3 eV between those cases, r²SCAN+rVV10 had the right sign in 8, and was off by 0.39 eV (72%) on average. The references are all one laboratory's, from growth that may not have reached equilibrium, and no compound was checked. RPBE has no dispersion term, so can put a state that dispersion binds, as it does a large adsorbed molecule, far too high. The methods' agreement is therefore also counted without it. "], "members": [{"member": "(001)-c(4×4)α", "note": "Its own record lists a doubt. The program warned of one of its states in HSE06-D3(BJ).", "r²SCAN+rVV10": -0.38, "HSE06-D3(BJ)": -0.63, "rev-vdW-DF2": -0.07, "RPBE": -0.15}, {"member": "(001)-c(4×4)β", "note": "Its own record lists a doubt. The program warned of one of its states in HSE06-D3(BJ).", "r²SCAN+rVV10": -0.11, "HSE06-D3(BJ)": -0.36, "rev-vdW-DF2": 0.12, "RPBE": 0.06}, {"member": "(001)-β2(2×4)", "note": "Its own record lists a doubt. The program warned of one of its states in HSE06-D3(BJ).", "r²SCAN+rVV10": -0.39, "HSE06-D3(BJ)": -0.61, "rev-vdW-DF2": -0.15, "RPBE": -0.26}, {"member": "(110)", "note": "The program warned of one of its states in HSE06-D3(BJ).", "r²SCAN+rVV10": -0.15, "HSE06-D3(BJ)": -0.2, "rev-vdW-DF2": -0.07, "RPBE": -0.08}, {"member": "(111)A-2×2", "note": "Its own record lists a doubt. The program warned of one of its states in HSE06-D3(BJ).", "r²SCAN+rVV10": 0.14, "HSE06-D3(BJ)": 0.14, "rev-vdW-DF2": 0.15, "RPBE": 0.14}, {"member": "(111)B-2×2", "r²SCAN+rVV10": 0.11, "HSE06-D3(BJ)": 0.08, "rev-vdW-DF2": 0.11, "RPBE": 0.06}], "agreement": {"margin": 0.03, "all methods but RPBE": {"on_each_member's_sign": {"agree": 5, "disagree": 1}, "on_each_pair's_order": {"agree": 9, "disagree": 1, "too_close_to_tell": 5}}, "all methods": {"on_each_member's_sign": {"agree": 5, "disagree": 1}, "on_each_pair's_order": {"agree": 9, "disagree": 1, "too_close_to_tell": 5}}, "HSE06-D3(BJ) against r²SCAN+rVV10": {"on_each_member's_sign": {"agree": 6, "disagree": 0}, "on_each_pair's_order": {"agree": 12, "disagree": 1, "too_close_to_tell": 2}, "mean_difference": -0.133, "mean_absolute_difference_as_percent_of_the_mean_size": 62.5, "mean_absolute_difference_in_changes_between_members_as_percent_of_their_mean_size": 50.0}, "rev-vdW-DF2 against r²SCAN+rVV10": {"on_each_member's_sign": {"agree": 5, "disagree": 1}, "on_each_pair's_order": {"agree": 10, "disagree": 0, "too_close_to_tell": 5}, "mean_difference": 0.145, "mean_absolute_difference_as_percent_of_the_mean_size": 68.0, "mean_absolute_difference_in_changes_between_members_as_percent_of_their_mean_size": 57.5}, "RPBE against r²SCAN+rVV10": {"on_each_member's_sign": {"agree": 5, "disagree": 1}, "on_each_pair's_order": {"agree": 12, "disagree": 0, "too_close_to_tell": 3}, "mean_difference": 0.0917, "mean_absolute_difference_as_percent_of_the_mean_size": 50.8, "mean_absolute_difference_in_changes_between_members_as_percent_of_their_mean_size": 47.4}}}]}